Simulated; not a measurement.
{"formula": "Be", "space_group": "P6_3/mmc", "property": "relaxed structure and ground state", "method": {"name": "rVV10", "program": "VASP 6.6.1", "in_general": "The crystal is relaxed with density functional theory in VASP, a plane-wave PAW code, using rVV10, a nonlocal van der Waals functional, with spin. DFT starts from a learned potential's guess (PET-MAD or PET-OMat) where that lies near the starting structure, and from the starting structure too where the guess goes far. A few collinear magnetic orders are tried wherever a moment survives, and the relaxation keeps the starting symmetry unless such an order lowers it. All this is at 0 K, for perfectly ordered crystals, without zero-point energy, spin–orbit coupling or a Hubbard U. VASP gives the energies, forces and stresses, and our own optimiser moves the atoms and the cell, with the stress corrected for the finite cutoff."}, "values": {"volume_Å3_per_atom": 7.81, "density_g_per_cm3": 1.92, "formation_energy_eV_per_atom": 0.0, "band_gap_eV": 0.0, "magnetic_order": "none"}, "structure": {"cell": {"a": 2.252, "c": 3.554}, "sites": [["Be", "2c", "1/3", "2/3", 0.25]], "relaxed_in": "rVV10", "starting_structure": "a measured one from the Crystallography Open Database", "before_relaxation": {"space_group": "P6_3/mmc", "cell": {"a": 2.285, "c": 3.584}, "sites": [["Be", "2c", "1/3", "2/3", 0.25]]}}, "measured": ["Measured at an unlisted temperature: a = 2.285 Å and c = 3.584 Å (Acta Crystallographica, Section B 40, 169, 1984; COD 9017314). The relaxed volume is 3.7% smaller."], "notes_on_the_results": {"notes": ["Relaxed Be: space group P6_3/mmc, 2 atoms in the primitive cell, 7.81 Å³ per atom, 1.92 g/cm³", "Neighbours: Be has 12 Be (6 at 2.20 and 6 at 2.25 Å) [anticuboctahedron].", "Formation energy: 0.000 eV per atom, from hcp Be (space group P6_3/mmc).", "Magnetism: no moments survive from a start with parallel spins.", "Band gap (rVV10): none, so it is a metal. Its electrons could fill whole bands, but these overlap the next by at least 1.84 eV. The density of states at the Fermi level, averaged over about 0.1 eV, is 0.06 per eV per atom."]}, "run_times": {"this_calculation": ["VASP, rVV10 single point (2 atoms, 320 k-points, spin-polarised, light settings): 24 s on 16 vCPUs (Intel Xeon).", "The learned potential PET-OMat, finite-difference Hessian to precondition DFT's relaxation, 2 runs (2 atoms): 7 s each on 4 vCPUs (Intel Xeon).", "VASP, rVV10 relaxation, 2 runs (2 atoms, 3 steps): 15 s (3,179 k-points) and 32 s (8,640 k-points) on 16 vCPUs (AMD EPYC).", "VASP, rVV10 single point with band energies (2 atoms, 3,179 k-points, bands at 472 k-points): 14 s on 16 vCPUs (AMD EPYC).", "Together these used 24 vCPU-minutes."]}}